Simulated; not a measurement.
{"formula": "Gd3NbO7", "space_group": "C222_1", "property": "electric field gradients and quadrupole couplings", "method": {"name": "r²SCAN", "program": "dft", "known_error": "In our tests on 74 crystals, none a known magnet or with a U, 83 quadrupole couplings lay typically 10% from the measured ones, but small ones can be far off, and in four salts with nearly degenerate d orbitals Fe's Mössbauer splittings were mostly 1.6 to 3 times too large."}, "notes": ["The gradients are for atoms at rest. Vzz is the tensor's principal value of largest size. A coupling is the size of eQVzz/h, for the isotope's tabulated quadrupole moment Q (Stone, IAEA, INDC(NDS)-0833, 2021). A site's number counts its element's sites in the structure's order.", "Spin–orbit coupling is left out, which can move the gradients at and beside Gd. In our tests it moved some heavy elements' by next to nothing, and Bi's in Bi₂Se₃ by over half.", "The gradient at Gd1 and Gd2 is less sure than the known error says: in our tests on three metals, Gd's was 0.4 to 1.6 times the measured one.", "The gradients are those of the magnetic state, whose order, uneven filling of the orbitals or slight distortion can give a site a gradient or an asymmetry that the structure's symmetry forbids. Where it makes a site's atoms differ, the largest is given. An NQR line leaves out the hyperfine field of that order, which would split it.", "The remaining notes are on the crystal's structure and ground state.", "In a wide-gap oxide of Ti, V, Nb, Ta, Mo or W, the gap in r²SCAN is typically 0 to 15% below the measured edge of absorption, by our tests.", "r²SCAN can choose the wrong magnetic order, or give one to a crystal that really has none."], "caution": "Some of these results are doubtful; see the notes after them.", "values": {"sites": {"Gd1": {"Vzz_1e21_V_per_m2": 22.4, "asymmetry": 0.71, "isotope": "155Gd", "quadrupole_coupling_size_MHz": 686, "highest_NQR_line_MHz": 371}, "Gd2": {"Vzz_1e21_V_per_m2": -15.5, "asymmetry": 0.78, "isotope": "155Gd", "quadrupole_coupling_size_MHz": 476, "highest_NQR_line_MHz": 261}, "Nb": {"Vzz_1e21_V_per_m2": 10.8, "asymmetry": 0.11, "Vzz_axis": "at 69° to its shortest bond (to O)", "isotope": "93Nb", "quadrupole_coupling_size_MHz": 83.7, "highest_NQR_line_MHz": 13.9}, "O1": {"Vzz_1e21_V_per_m2": 0.86, "asymmetry": 0.11, "isotope": "17O", "quadrupole_coupling_size_MHz": 0.53, "highest_NQR_line_MHz": 0.159}, "O2": {"Vzz_1e21_V_per_m2": -1.02, "asymmetry": 0.32, "isotope": "17O", "quadrupole_coupling_size_MHz": 0.632, "highest_NQR_line_MHz": 0.186}, "O3": {"Vzz_1e21_V_per_m2": -2.13, "asymmetry": 0.9, "isotope": "17O", "quadrupole_coupling_size_MHz": 1.32, "highest_NQR_line_MHz": 0.354}, "O4": {"Vzz_1e21_V_per_m2": 1.87, "asymmetry": 0.81, "isotope": "17O", "quadrupole_coupling_size_MHz": 1.16, "highest_NQR_line_MHz": 0.315}, "O5": {"Vzz_1e21_V_per_m2": 1.0, "asymmetry": 0.42, "isotope": "17O", "quadrupole_coupling_size_MHz": 0.618, "highest_NQR_line_MHz": 0.179}}}, "structure": {"cell": {"a": 7.601, "b": 10.618, "c": 7.522}, "sites": [["Gd", "4a", 0.0349, 0, 0], ["Gd", "8c", 0.2324, 0.2685, 0.7593], ["Nb", "4a", 0.5024, 0, 0], ["O", "4b", 0, 0.1288, 0.25], ["O", "4b", 0, 0.5653, 0.25], ["O", "4b", 0, 0.8612, 0.25], ["O", "8c", 0.1762, 0.3729, 0.0439], ["O", "8c", 0.204, 0.3778, 0.4771]], "relaxed_in": "r²SCAN", "starting_structure": "a calculated one from the Materials Project"}, "ground_state": {"method": "r²SCAN", "program": "dft", "energy_above_hull_meV_per_atom": 0, "magnetic_order": "antiferromagnetic", "kind_of_order_is_decided_in_this_method": false}, "notes_on_the_results": {"notes": ["By Löwdin's projections, Nb's d orbitals hold 3.02 electrons, and dxy + dx²−y² − (dxz + dyz)/2 − dz² is +0.09, with z along the axis of Vzz. These counts move charge from anions to cations, so they compare only between sites with like neighbours, and to about 0.03 electron. A positive imbalance makes Vzz more positive, but uneven p orbitals, which aren't counted, often outweigh it.", "Where the asymmetry is near 1, Vzz's sign and axis say little.", "The remaining notes are on the crystal's structure and ground state.", "The magnetic order is undecided, since the lowest states are too close to rank with confidence.", "The gap depends on the order: in r²SCAN and on the same k-points, another state, with a net moment of 7.0 μB per formula unit, has a gap that is 0.16 eV narrower."]}, "run_times": {"this_property": ["r²SCAN single point with electric field gradients (22 atoms, 128 k-points, spin-polarised): 1.7 min on 16 vCPUs (Intel Xeon).", "r²SCAN single point (22 atoms, 128 k-points, spin-polarised): 68 s on 16 vCPUs (AMD EPYC).", "Together these used 45 vCPU-minutes."]}}